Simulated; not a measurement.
{"formula": "VCr3Al", "space_group": "Cm", "property": "plasma frequency and Fermi velocity", "method": {"name": "r²SCAN", "program": "The DFT code and BoltzTraP2 26.3.1", "known_error": "In our tests on 28 metals, its plasma frequencies missed the measured ones by 13% in the median and were mostly too high, most of all in the magnets Fe and FeSn, at 1.7 and 2.6 times the measured."}, "notes": ["BoltzTraP2 interpolated the bands from 400 irreducible k-points. The sums over the Fermi surface are at 300 K, without spin–orbit coupling. The plasma frequency is Drude's, unscreened. All electrons are taken to have one mean free path λ, which isn't calculated. Correlations that make electrons heavier are left out.", "These are the figures of the magnetic order that is given, and can change much with that order.", "The remaining notes are on the crystal's structure and ground state.", "r²SCAN puts the magnetic metals Cr, Fe and Co too low in energy beside many of their compounds, so one that has been made can seem unstable, most of all where that element is among its competing phases.", "r²SCAN can give a metal moments that are too large, or that the real one lacks, and can choose the wrong order."], "values": {"plasma_frequency_eV": 2.67, "rms_fermi_velocity_1e5_m_per_s": 2.38, "resistivity_times_mean_free_path_1e-16_ohm_m2": 18.2, "lowest_plasma_frequency_eV": 1.55, "highest_plasma_frequency_eV": 3.95, "resistivity_times_mean_free_path_along_best_axis_1e-16_ohm_m2": 9.19, "resistivity_times_mean_free_path_along_worst_axis_1e-16_ohm_m2": 42.2}, "structure": {"cell": {"a": 9.493, "b": 2.999, "c": 6.646, "beta": 134.78}, "sites": [["V", "2a", 0, 0, 0], ["Cr", "2a", 0.195, 0, 0.7763], ["Cr", "2a", 0.4158, 0, 0.6196], ["Cr", "2a", 0.6152, 0, 0.3987], ["Al", "2a", 0.8106, 0, 0.2006]], "relaxed_in": "r²SCAN", "starting_structure": "a calculated one from the Alexandria database"}, "ground_state": {"method": "r²SCAN", "program": "dft", "energy_above_hull_meV_per_atom": 58, "magnetic_order": "antiferromagnetic"}, "notes_on_the_results": {"notes": ["The plasma frequency is 3.95 eV along b, 1.81 at 4° from c and 1.55 at 4° from the normal to the bc plane, with a root mean square of 2.67. On their own k-mesh, these sums have 0.64 states per eV and atom at the Fermi level.", "The resistivity times λ is 9.19 × 10⁻¹⁶ Ω m² along b, 30.9 at 12° from c and 42.2 at 12° from the normal to the bc plane, with a harmonic mean of 18.2."]}, "run_times": {"this_property": ["r²SCAN single point with band energies, 3 runs (10 atoms, 640 k-points, spin-polarised): from 25 s (bands at 156 k-points) to 44 s (bands at 400 k-points) on 16 vCPUs (AMD EPYC), summing to 1.7 min.", "BoltzTraP2, band interpolation and Boltzmann transport, 2 runs (10 atoms, 10 bands): 4 s (156 irreducible k-points) and 4 s (400 irreducible k-points) on 4 vCPUs (AMD EPYC).", "Together these used 28 vCPU-minutes."]}}